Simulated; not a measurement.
{"formula": "KCuFeSe2", "space_group": "I-4m2", "property": "magnetic ground state among collinear orders", "method": {"name": "r²SCAN", "program": "dft", "known_error": "On insulators without a U in our tests, it told rightly whether a magnet has a net moment or is an antiferromagnet in 124 of 135, missed measured ordered moments by 0.4 μB on average, and gave an order to 9 of 22 that really have none. Its competing phases and elements may have used any of our builds. Put on one zero, their energies agreed within 0.13 meV per atom in nine of ten, but about one magnetic run in fifty ended in another state."}, "notes": ["The moments are spins alone, and a site's is that within a sphere whose radius is about 0.4 of its atom's shortest bond.", "r²SCAN's large moments can open a gap in a chalcogenide or pnictide of Fe, Co or Ni that is really a metal, as FeSe is, though a real gap may also be over twice as wide."], "caution": "Some of these results are doubtful; see the notes after them.", "values": {"magnetic_order": "antiferromagnetic", "kind_of_order_is_decided_in_this_method": false, "net_moment_μB_per_formula_unit": 0.0, "site_moments_μB": {"Fe": [3.18, -3.18]}, "list_of_orders": [{"order": "the ground state's order (spins opposed in all of the Fe–Fe pairs at 4.02 Å and half at 7.47 Å)", "energy_meV_per_magnetic_atom": -28}, {"order": "spins opposed in half of the Fe–Fe pairs at 4.02 Å and half at 7.47 Å", "energy_meV_per_magnetic_atom": -13.0}, {"order": "spins opposed in none of the Fe–Fe pairs at 4.02 Å and all at 7.47 Å", "energy_meV_per_magnetic_atom": -4.3}, {"order": "parallel spins", "energy_meV_per_magnetic_atom": 0}]}, "structure": {"cell": {"a": 4.023, "c": 13.749}, "sites": [["K", "2a", 0, 0, 0], ["Cu", "2c", 0, 0.5, 0.25], ["Fe", "2d", 0, 0.5, 0.75], ["Se", "4e", 0, 0, 0.3556]], "relaxed_in": "r²SCAN", "starting_structure": "a calculated one from the Materials Project"}, "ground_state": {"method": "r²SCAN", "program": "dft", "energy_above_hull_meV_per_atom": 54}, "notes_on_the_results": {"notes": ["By their coarse meshes of k-points, the list's energies can be several meV off.", "The magnetic order is undecided, since the states that were compared may fill their orbitals differently. The values are for the one that ends lowest. Spins are opposed in all of the Fe–Fe pairs at 4.02 Å and in none at 5.69 Å. The spins form alternating (110) layers, 2.8 Å apart.", "This is the lowest state found from five collinear starts. The list's distances and energies, per Fe, are from rougher runs with fewer k-points, on the structure relaxed from parallel spins. With the two compared states relaxed and with the full k-points, this state lies 30 meV per Fe below parallel spins. The list leaves out the state without moments, which lies at +2053.", "This order drops a symmetry axis through the Fe ions, whose partly filled d level can then take a filling of its orbitals that parallel spins may have missed. So its difference from parallel spins may not be a coupling of the spins, and the order is in doubt.", "In its magnetic order, a distortion strains the crystal by up to 0.7%, which is averaged out in the structure that is given."]}}